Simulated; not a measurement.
{"formula": "LaMoPO", "space_group": "P4/nmm", "property": "plasma frequency and Fermi velocity", "method": {"name": "r²SCAN", "program": "The DFT code and BoltzTraP2 26.3.1", "known_error": "In our tests on 28 metals, its plasma frequencies missed the measured ones by 13% in the median and were mostly too high, most of all in the magnets Fe and FeSn, at 1.7 and 2.6 times the measured."}, "notes": ["BoltzTraP2 interpolated the bands from 910 irreducible k-points. The sums over the Fermi surface are at 300 K, without spin–orbit coupling. The plasma frequency is Drude's, unscreened. All electrons are taken to have one mean free path λ, which isn't calculated. Correlations that make electrons heavier are left out."], "structure": {"origin_choice": 2, "cell": {"a": 3.926, "c": 9.349}, "sites": [["La", "2c", 0.25, 0.25, 0.3623], ["Mo", "2a", 0.75, 0.25, 0], ["P", "2c", 0.25, 0.25, 0.8332], ["O", "2b", 0.75, 0.25, 0.5]], "relaxed_in": "r²SCAN", "starting_structure": "a calculated one from the Open Quantum Materials Database"}, "values": {"plasma_frequency_eV": 2.77, "rms_fermi_velocity_1e5_m_per_s": 4.16, "resistivity_times_mean_free_path_1e-16_ohm_m2": 27.8, "lowest_plasma_frequency_eV": 0.31, "highest_plasma_frequency_eV": 3.39, "resistivity_times_mean_free_path_along_best_axis_1e-16_ohm_m2": 18.6, "resistivity_times_mean_free_path_along_worst_axis_1e-16_ohm_m2": null}, "ground_state": {"method": "r²SCAN", "program": "dft", "energy_above_hull_meV_per_atom": 20, "magnetic_order": "none"}, "notes_on_the_results": {"notes": ["The plasma frequency is 3.39 eV in the ab plane and 0.31 along c, with a root mean square of 2.77. On their own k-mesh, these sums have 0.31 states per eV and atom at the Fermi level.", "The resistivity times λ is 18.6 × 10⁻¹⁶ Ω m² in the ab plane and 1400 along c, with a harmonic mean of 27.8. A product of over 999 isn't given as a value, since it is only rough, and the k-mesh's noise can make it far too low."]}, "run_times": {"this_property": ["r²SCAN single point with band energies, 2 runs (8 atoms, 294 k-points): 25 s (bands at 60 k-points) and 28 s (bands at 147 k-points) on 4 vCPUs (Intel Xeon).", "r²SCAN single point with band energies, 5 runs (8 atoms, 294 k-points): from 10 s (bands at 320 k-points) to 33 s (bands at 910 k-points) on 16 vCPUs (Intel Xeon), summing to 1.7 min.", "BoltzTraP2, band interpolation and Boltzmann transport, 4 runs (8 atoms): from 3 s (5 bands, 355 irreducible k-points) to 7 s (5 bands, 910 irreducible k-points) on 4 vCPUs (Intel Xeon), summing to 19 s.", "Together these used 33 vCPU-minutes."]}}